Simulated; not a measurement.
{"material": "amorphous Ta₈₇Hf₁₃ oxide", "family": "optical oxide films and glasses", "design": {"base": "Ta", "second": "Hf", "second_percent": 13, "third": null, "third_percent": 0, "fourth": null, "fourth_percent": 0}, "nominal_atomic_percent": {"Hf": 3.78, "O": 70.89, "Ta": 25.33}, "method": "One cell of this glass, which learned potentials quenched from the melt and DFT then relaxed. One cell's values scatter about the glass's. Springs kept the hot anions from pairing. So fast a quench leaves more disorder than a real glass has, and the composition may really crystallise or unmix. VASP then calculated the cells in r²SCAN+rVV10 at one k-point, without spin. A cell counts as relaxed if no force is over 0.15 eV/Å. A learned potential proposes how the ions follow a strain or a field, and directions in which it slides are pinned. That can leave one cell's modulus a fifth too high. The moduli are Voigt's averages, an upper bound. Neighbours are counted within 1.32 times the cation's usual distance to its three nearest anions, and their means are over the cations. The mean bond length averages each kind of bond's median. The formation energy is from the elements' crystals and molecules, whose runs had their own cutoff and k-meshes, with no correction. The electrons' responses are plain r²SCAN's. The spectrum is of independent electrons on a finer mesh, with the empty bands raised by HSE06's shift. Tauc's line is fitted where α is 30,000 to 200,000 per cm, and no gap is given where it ends well below the cells' lowest transitions. The index is at 633 nm, from ε∞ in a finite field, with that spectrum's dispersion.", "check_against_measurements": {"summary": "Against measurements on dense films and bulk glasses of oxides and oxynitrides, this method's mean error, and its root-mean-square error in a change, were: density 1% low and 5% (45 cases); Young's modulus 18% low and 21% (29 cases); index 1% high and 3% (34 cases); dielectric constant κ 3% low and 37% (76 cases); Tauc gap 13% low and 23% (31 cases, and 1 with no value). Over amorphous materials of all sorts, they were 1% high and 2% for 50 bond lengths, and 1% high and 13% for 53 coordination numbers. No formation energy or thermal conductivity was compared.", "properties": {"density": {"bar": "met", "least_change_taken_as_resolved": "12%"}, "Young's modulus": {"bar": "missed, with an error in a change of 21% (23% among films), against a bar of 11% and 64% for predicting no change", "least_change_taken_as_resolved": "26%"}, "refractive index": {"bar": "missed, with an error in a change of 4.1% among films, against a bar of 3.5% and 19% for predicting no change", "least_change_taken_as_resolved": "7%"}, "dielectric constant κ": {"bar": "missed, with an error in a change of 37% (45% among films), against a bar of 15% and 90% for predicting no change", "least_change_taken_as_resolved": "57%"}, "Tauc gap": {"bar": "missed, with an error in a change of 23%, against a bar of 9% and 39% for predicting no change", "least_change_taken_as_resolved": "26%"}, "mean bond length": {"bar": "missed, with an error in a change of 2.7% among films, against a bar of 2% and 22% for predicting no change", "least_change_taken_as_resolved": "4%"}, "mean coordination number": {"bar": "missed, with an error in a change of 13% (15% among films), against a bar of 10% and 69% for predicting no change", "least_change_taken_as_resolved": "17%"}}}, "atoms_in_the_cell": {"Hf": 4, "O": 73, "Ta": 26}, "density_g_per_cm3": 6.839, "youngs_modulus_gpa": 61.952, "mean_coordination": 5.567, "mean_bond_length_angstrom": 1.971, "formation_energy_ev_per_atom": -3.071, "bulk_modulus_gpa": 54.163, "shear_modulus_gpa": 23.657, "failures": [], "structure_from_the_learned_potential": {"cubic_cell_side_angstrom": 11.74, "positions_angstrom": {"Hf": [[5.513, 9.554, 5.072], [0.509, 3.115, 0.168], [4.05, 2.199, 1.35], [7.265, 6.559, 5.42]], "O": [[5.075, 10.234, 10.839], [11.29, 5.904, 5.551], [8.018, 1.015, 7.273], [2.309, 11.443, 4.098], [3.426, 1.147, 9.331], [7.651, 2.796, 2.555], [1.976, 10.32, 7.173], [9.753, 11.242, 10.427], [7.363, 4.698, 0.308], [4.603, 5.745, 7.42], [9.237, 0.779, 1.272], [0.814, 4.104, 2.206], [2.447, 5.512, 0.85], [7.014, 11.594, 9.51], [5.701, 2.157, 9.593], [7.152, 6.778, 7.359], [9.41, 2.22, 4.902], [6.156, 7.74, 9.999], [3.418, 9.482, 5.375], [10.334, 3.386, 1.049], [6.265, 11.285, 5.586], [6.919, 2.225, 4.899], [3.137, 10.674, 1.493], [3.142, 6.881, 3.007], [11.711, 1.212, 0.055], [0.115, 7.901, 0.458], [7.214, 1.771, 0.06], [2.289, 1.442, 1.965], [7.45, 9.208, 4.354], [4.088, 6.562, 9.702], [7.925, 11.641, 3.362], [9.357, 6.182, 1.386], [0.336, 11.546, 5.733], [7.466, 8.025, 1.95], [9.543, 11.55, 5.278], [4.569, 0.633, 11.647], [1.484, 6.274, 9.647], [3.365, 9.093, 9.394], [0.291, 2.533, 5.235], [9.738, 9.878, 1.289], [0.235, 8.675, 5.543], [4.64, 10.932, 8.127], [8.96, 10.116, 7.861], [10.78, 3.859, 7.268], [0.924, 9.55, 3.192], [3.811, 3.773, 2.632], [5.637, 7.382, 4.317], [7.446, 5.4, 3.366], [2.537, 2.795, 11.567], [4.966, 8.7, 0.866], [1.703, 4.723, 7.183], [11.696, 3.306, 9.987], [10.355, 1.177, 8.451], [5.418, 0.864, 2.171], [11.491, 6.973, 2.95], [6.968, 10.685, 1.321], [11.74, 5.27, 0.145], [6.452, 4.771, 9.483], [0.362, 10.546, 1.001], [3.283, 4.112, 9.06], [2.785, 7.879, 11.659], [7.722, 4.66, 5.728], [5.506, 6.289, 1.603], [4.996, 9.635, 3.051], [5.271, 8.677, 6.872], [9.051, 7.266, 5.258], [9.902, 4.439, 3.598], [9.932, 8.906, 3.421], [5.021, 3.379, 11.652], [1.764, 4.829, 4.498], [2.655, 7.58, 7.389], [11.544, 0.497, 3.048], [8.649, 3.188, 9.734]], "Ta": [[10.983, 0.951, 4.759], [4.778, 7.686, 2.617], [2.473, 5.02, 2.735], [0.484, 4.305, 5.871], [5.147, 0.104, 9.648], [8.76, 11.609, 8.703], [7.461, 6.065, 1.639], [10.314, 2.957, 8.824], [1.361, 6.605, 11.473], [4.395, 8.274, 10.71], [8.214, 3.578, 4.287], [11.353, 8.91, 1.96], [7.778, 0.643, 5.469], [10.694, 4.919, 1.945], [1.638, 11.483, 2.369], [5.917, 6.337, 8.69], [3.582, 9.33, 7.514], [8.146, 9.663, 2.716], [2.827, 5.909, 8.216], [10.486, 11.57, 0.324], [7.422, 1.095, 1.861], [6.951, 3.328, 10.75], [3.827, 2.774, 10.111], [5.0, 10.735, 1.061], [1.541, 10.127, 5.348], [10.806, 7.5, 4.696]]}}, "structure_relaxed_by_dft": {"cubic_cell_side_angstrom": 11.694, "positions_angstrom": {"Hf": [[5.472, 9.532, 5.038], [0.546, 3.123, 0.204], [4.036, 2.219, 1.34], [7.191, 6.586, 5.403]], "O": [[5.014, 10.199, 10.792], [11.291, 5.906, 5.552], [7.988, 1.014, 7.268], [2.298, 11.419, 4.078], [3.436, 1.108, 9.237], [7.539, 2.829, 2.532], [1.96, 10.284, 7.181], [9.729, 11.249, 10.42], [7.344, 4.68, 0.297], [4.634, 5.729, 7.35], [9.212, 0.81, 1.331], [0.795, 4.065, 2.222], [2.411, 5.373, 0.8], [7.024, 11.508, 9.489], [5.715, 2.136, 9.531], [7.206, 6.796, 7.355], [9.307, 2.175, 4.809], [6.168, 7.701, 10.018], [3.393, 9.472, 5.359], [10.287, 3.354, 1.063], [6.224, 11.254, 5.566], [6.838, 2.242, 4.909], [3.113, 10.651, 1.451], [3.056, 6.867, 2.954], [0.022, 1.221, 0.118], [0.144, 7.876, 0.435], [7.191, 1.747, 0.058], [2.27, 1.476, 1.965], [7.407, 9.119, 4.362], [4.099, 6.543, 9.622], [7.87, 11.579, 3.372], [9.306, 6.169, 1.429], [0.334, 11.55, 5.734], [7.429, 8.021, 1.927], [9.497, 11.474, 5.278], [4.57, 0.664, 11.572], [1.506, 6.211, 9.596], [3.331, 9.026, 9.367], [0.24, 2.529, 5.166], [9.705, 9.856, 1.298], [0.197, 8.686, 5.565], [4.658, 10.836, 8.08], [8.985, 10.047, 7.839], [10.732, 3.85, 7.242], [0.924, 9.512, 3.195], [3.829, 3.768, 2.636], [5.549, 7.366, 4.266], [7.367, 5.406, 3.35], [2.553, 2.744, 11.508], [4.993, 8.697, 0.855], [1.723, 4.658, 7.15], [11.686, 3.292, 9.976], [10.35, 1.164, 8.403], [5.38, 0.858, 2.16], [11.466, 6.943, 2.95], [6.954, 10.666, 1.309], [11.649, 5.267, 0.166], [6.46, 4.757, 9.426], [0.377, 10.49, 0.989], [3.319, 4.087, 9.007], [2.835, 7.757, 11.685], [7.608, 4.679, 5.709], [5.445, 6.281, 1.574], [4.953, 9.641, 3.025], [5.256, 8.587, 6.815], [9.011, 7.19, 5.222], [9.831, 4.436, 3.629], [9.886, 8.864, 3.41], [5.017, 3.364, 11.586], [1.765, 4.787, 4.482], [2.631, 7.535, 7.328], [11.466, 0.46, 3.001], [8.638, 3.145, 9.72]], "Ta": [[10.903, 0.943, 4.712], [4.7, 7.684, 2.575], [2.459, 4.993, 2.729], [0.468, 4.278, 5.858], [5.154, 0.09, 9.597], [8.772, 11.545, 8.674], [7.405, 6.07, 1.615], [10.303, 2.941, 8.809], [1.358, 6.543, 11.415], [4.395, 8.228, 10.675], [8.107, 3.598, 4.263], [11.324, 8.865, 1.947], [7.744, 0.662, 5.454], [10.637, 4.891, 1.963], [1.626, 11.459, 2.349], [5.939, 6.338, 8.646], [3.561, 9.275, 7.485], [8.122, 9.638, 2.726], [2.857, 5.862, 8.15], [10.462, 11.553, 0.368], [7.382, 1.1, 1.853], [6.938, 3.316, 10.694], [3.833, 2.727, 10.046], [4.982, 10.718, 1.054], [1.509, 10.119, 5.351], [10.761, 7.482, 4.69]]}}, "run_times": ["melt and quench on the learned potential PET-MAD-S 1.6 (with VASP's single points, to correct its pressure), 6 runs (100 to 103 atoms): 5,307 to 13,793 s each on 4 vCPUs (AMD EPYC).", "r²SCAN+rVV10 relaxation in VASP, 6 runs (100 to 103 atoms): 647 to 2,402 s each on 16 vCPUs (AMD EPYC, Intel Xeon).", "r²SCAN response to a field in VASP, 4 runs (103 atoms): 2,523 to 3,669 s each on 16 vCPUs (AMD EPYC).", "r²SCAN+rVV10 force constants in VASP, 4 runs (103 atoms): 823 to 1,064 s each on 16 vCPUs (AMD EPYC).", "r²SCAN+rVV10 elastic constants in VASP, 6 runs (100 to 103 atoms): 1,241 to 3,061 s each on 16 vCPUs (AMD EPYC, Intel Xeon).", "HSE06 levels in VASP, 4 runs (103 atoms): 302 to 491 s each on 16 vCPUs (AMD EPYC).", "r²SCAN optical spectrum in VASP, 4 runs (103 atoms): 450 to 1,815 s each on 16 vCPUs (AMD EPYC).", "r²SCAN response to a field in VASP (again, by damped steps, as the Born charges had missed their sum rule) (103 atoms): 6,107 s on 16 vCPUs (AMD EPYC)."]}